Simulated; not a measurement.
{"formula": "Hf2SbAs", "space_group": "P6_3/mmc", "property": "relaxed structure and formation energy", "method": {"name": "r²SCAN", "program": "dft", "known_error": "On compounds other than oxides and halides in our tests, it missed measured formation enthalpies by 0.06 eV per atom and volumes by 1.6% on average. Its competing phases and elements may have used any of our builds. Put on one zero, their energies agreed within 0.13 meV per atom in nine of ten, but about one magnetic run in fifty ended in another state."}, "notes": ["A learned potential took the relaxation's first steps, and DFT finished it. No distortion of lower symmetry was looked for, except any that an order of spins or orbitals brings, so the crystal may be unstable against one.", "The values with spin–orbit coupling rest on a further run, with no atom moved. All the others leave it out.", "The hull is built from a list of measured and predicted phases of these elements, in the same method. Most of those were relaxed by a learned potential and then loosely by DFT, which in a few left the potential's cell as it was.", "In our tests the cohesive energies of 22 transition metals missed by 0.4 eV per atom on average, and a compound carries its elements' errors in proportion.", "The states at the Fermi level are averaged over about 0.1 eV.", "Our list of phases has no other structure of this formula, so none was compared."], "structure": {"cell": {"a": 3.903, "c": 13.131}, "sites": [["Hf", "4f", "1/3", "2/3", 0.6075], ["Sb", "2c", "1/3", "2/3", 0.25], ["As", "2a", 0, 0, 0]], "relaxed_in": "r²SCAN", "before_relaxation": {"source": "a calculated one from the Alexandria database", "space_group": "P6_3/mmc", "cell": {"a": 3.908, "c": 13.23}, "sites": [["Hf", "4f", "1/3", "2/3", 0.6073], ["Sb", "2c", "1/3", "2/3", 0.25], ["As", "2a", 0, 0, 0]]}}, "values": {"formation_energy_eV_per_atom": -0.921, "energy_above_hull_meV_per_atom": 0, "cohesive_energy_eV_per_atom": 5.46, "band_gap_eV": 0.0, "states_at_fermi_level_per_eV_per_atom": 0.23, "unenhanced_sommerfeld_coefficient_mJ_per_K2_per_mol_of_atoms": 0.55, "density_g_per_cm3": 10.62, "volume_Å3_per_atom": 21.65, "magnetic_order": "none", "formation_energy_with_spin_orbit_eV_per_atom": -0.923, "band_gap_with_spin_orbit_eV": 0.0, "states_at_fermi_level_with_spin_orbit_per_eV_per_atom": 0.22, "dimensions_of_bonding": 3, "is_polar": false, "nearest_neighbours_Å": {"Hf–As": 2.66, "Hf–Sb": 2.93}, "neighbours": {"Hf": "3 As at 2.66 Å, 3 Sb at 2.93 Å and 3 Hf at 3.61 Å", "Sb": "6 Hf at 2.93 Å [trigonal prism]", "As": "6 Hf at 2.66 Å [AsHf₆ octahedron, angles 86 to 94°]"}, "shortest_distances_of_other_pairs_Å": {"Sb–Sb": 3.9}, "lowest_mixture_of_other_formulas": [{"formula": "HfAs", "space_group": "P6_3/mmc", "share_of_atoms": 0.5, "formation_energy_eV_per_atom": -1.151, "structure_is_from": "the Materials Project"}, {"formula": "HfSb", "space_group": "Cmcm", "share_of_atoms": 0.5, "formation_energy_eV_per_atom": -0.624, "structure_is_from": "the Materials Project"}], "energy_above_that_mixture_meV_per_atom": -33}, "notes_on_the_results": {"notes": ["Through its 3 As, Hf shares edges with 3 Hf, and corners with 9 Hf (Hf–As–Hf 94 to 180°). That count leaves out Sb.", "The formation energy is relative to hcp Hf, rhombohedral Sb and black As (not its usual form).", "The relaxed crystal is itself among the listed phases, one built by analogy with a form of Hf₂SbP.", "No lower state came from starting with parallel spins.", "Its electrons could fill whole bands, but these overlap the next by at least 0.75 eV."]}, "run_times": {"relaxation_and_ground_state": ["The learned potential PET-MAD, first guess at the structure, which DFT may not use (8 atoms): 17 s on 4 vCPUs (Intel Xeon).", "r²SCAN single point, 5 runs (8 atoms): from 6 s (243 k-points, light settings) to 14 s (676 k-points) on 4 vCPUs (AMD EPYC), summing to 49 s.", "r²SCAN relaxation (8 atoms, 300 k-points, 4 steps): 13 s on 4 vCPUs (AMD EPYC).", "r²SCAN single point with band energies (8 atoms, 300 k-points, bands at 123 k-points): 20 s on 4 vCPUs (AMD EPYC).", "r²SCAN single point with density of states (8 atoms, 192 k-points, 1,536-point k-mesh for the density of states): 19 s on 4 vCPUs (AMD EPYC).", "r²SCAN+SOC single point with density of states (8 atoms, 192 k-points, 1,536-point k-mesh for the density of states): 18 s on 16 vCPUs (AMD EPYC).", "Together these used 13 vCPU-minutes."]}}